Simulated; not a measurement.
{"formula": "AgAlGeS4", "space_group": "I-4", "property": "spin–orbit splittings at the band edges", "method": {"name": "r²SCAN with spin–orbit coupling", "program": "dft", "known_error": "In our tests on 11 semiconductors with no atom heavier than tellurium, r²SCAN's split-off energies were typically 5% under the measured ones (in Carrier and Wei, arXiv:cond-mat/0403409), while its gaps are usually too narrow, and its spin splittings have had only one test against measurement (Sakano et al., arXiv:1205.3005)."}, "notes": ["The bands, and so the gap, were made self-consistent with spin–orbit coupling, with no atom moved.", "Coordinates of k are in the reciprocal axes of the conventional cell.", "The remaining notes are on the crystal's structure and ground state.", "r²SCAN puts Cu's and Ag's filled d levels too high, so such a compound's gap is typically 0.6 to 1.1 eV too narrow, and can close."], "structure": {"cell": {"a": 5.74, "c": 9.655}, "sites": [["Ag", "2a", 0, 0, 0], ["Al", "2b", 0, 0, 0.5], ["Ge", "2c", 0, 0.5, 0.25], ["S", "8g", 0.2149, 0.2435, 0.3668]], "relaxed_in": "r²SCAN", "starting_structure": "a calculated one from the Alexandria database"}, "values": {"r²SCAN_gap_without_the_coupling_eV": 2.59, "r²SCAN_gap_with_the_coupling_eV": 2.57, "valence_top_at": "near k = (0.65, 0.06, 0)", "conduction_bottom_at": "zone-boundary point k = (0.5, 0.5, 0)", "valence_spin_splitting_meV": 27, "conduction_spin_splitting_meV": 0, "conduction_spin_splitting_coefficient_α_eV_Å": "under 0.05"}, "ground_state": {"method": "r²SCAN", "program": "dft", "energy_above_hull_meV_per_atom": 8, "magnetic_order": "none"}, "notes_on_the_results": {"notes": ["Without the coupling, neither edge is a threefold level that lies clear of the other bands, so no split-off energy is given.", "Spins at the valence edge: the band's two branches lie 27 meV apart. The edge is a valley away from the k-points at which time reversal makes them meet, so it has no linear coefficient. Of such points the band comes nearest to the edge at the zone-boundary point k = (0.5, 0, 0.5), 157 meV lower, near which its branches part by 2αk, with α of 0.07 eV Å roughly along [3 −3 1] and under 0.05 across it.", "Spins at the conduction edge: the band's two branches lie within 1 meV of each other. Near the zone-boundary point k = (0.5, 0.5, 0) they have no splitting that is linear in k, or one with a coefficient under 0.05 eV Å. The fit gives about 0.021, which is too small to be resolved here."]}, "run_times": {"this_property": ["r²SCAN+SOC single point with band energies (7 atoms, 4×4×4 k-mesh, with a search for the band edges over many further k-points): 13 s on 16 vCPUs (AMD EPYC)."]}}